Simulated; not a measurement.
{"formula": "Sr2MgRuO6", "space_group": "Fm-3m", "property": "Bader charges", "method": {"name": "r²SCAN, with Bader's analysis of the density", "program": "our DFT code", "known_error": "In our tests on over 100 crystals, our DFT code's and VASP's mean charges of an element differed by 0.01 e in the median, and by about 0.3 e at most, in perchlorates, where our DFT code's match a calculation with all the electrons."}, "notes": ["A Bader charge is not an oxidation state: in a salt it's usually smaller, and in an alloy it also counts how the atoms share the space.", "Our own script averages the atoms' charges, and gives any maximum of the density on a bond between two like atoms of a non-metal or metalloid to those atoms.", "Electrons between the atoms, as in an electride, count as an atom's unless the density has a maximum there.", "The remaining notes are on the crystal's structure and ground state.", "Without a U, r²SCAN can turn an insulating oxide or halide with moments into a metal.", "r²SCAN can give a metal moments that are too large, or that the real one lacks, and can choose the wrong order."], "caution": "The crystal's structure or ground state is in some doubt; see the notes after the results.", "structure": {"cell": {"a": 7.853}, "sites": [["Sr", "8c", 0.25, 0.25, 0.25], ["Mg", "4a", 0, 0, 0], ["Ru", "4b", 0.5, 0.5, 0.5], ["O", "24e", 0.2576, 0, 0]], "relaxed_in": "r²SCAN", "starting_structure": "a calculated one from the Open Quantum Materials Database"}, "values": {"mean_charges_e": {"Sr": 1.64, "Mg": 1.76, "Ru": 2.26, "O": -1.22}, "mean_basin_volumes_Å3": {"Sr": 15.8, "Mg": 4.3, "Ru": 8.9, "O": 12.7}}, "ground_state": {"method": "r²SCAN", "program": "our DFT code", "energy_above_hull_meV_per_atom": 0, "magnetic_order": "ferromagnetic"}, "notes_on_the_results": {"notes": ["The remaining notes are on the crystal's structure and ground state.", "The Ru ions lie on a symmetry axis and, by a rough count from the net moment, may have their d level partly filled. Uniform strains that split it led to no clearly lower state, but no run started from a Jahn–Teller distortion that alternates from ion to ion. So r²SCAN could have missed a gap that needs such a distortion, or an order of the orbitals or charges.", "The ground state leaves out spin–orbit coupling, which is strong on Ru, and can change or remove the moments, and with them the order and any gap."]}, "run_times": {"this_property": ["Our DFT code, r²SCAN single point with Bader charges (10 atoms, 1,024 k-points, spin-polarised): 59 s on 4 vCPUs (Intel Xeon)."]}}